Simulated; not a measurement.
{"material": "amorphous Ni₅₅N₂₀Al₁₄B₁₁", "family": "amorphous metals", "design": {"base": "Ni", "second": "N", "second_percent": 20, "third": "B", "third_percent": 11, "fourth": "Al", "fourth_percent": 14}, "nominal_atomic_percent": {"Al": 14.0, "B": 11.0, "N": 20.0, "Ni": 55.0}, "method": "One cell of this glass, which learned potentials quenched from the melt and DFT then relaxed. One cell's values scatter about the glass's. Where there is nitrogen, springs keep its atoms from pairing while a cell is hot, so a real melt might lose that nitrogen as gas. So fast a quench leaves more disorder than a real glass has, and the composition may really crystallise or unmix. VASP then calculated the cells in r²SCAN at one k-point, without spin. A cell counts as relaxed if no force is over 0.15 eV/Å. For the moduli, our DFT code relaxed the atoms of this cell further, to a tolerance of 0.01 eV/Å, in r²SCAN at one k-point, at VASP's volume and with spin treated as in VASP. No atom moved by more than 0.02 Å. Our DFT code then relaxed the atoms again under each of six strains, at ±1%. A cell gives no moduli if an atom then moves by over 0.15 Å. One k-point is coarse for a metal, so a finer mesh could move the moduli either way. The moduli are Voigt's averages, an upper bound. Neighbours are counted within the mean of their solid-angle shells (but within 0.4 Å of the sum of their covalent radii for a pair with N, or of B or P with B, Si, P or Ge), and their means are over the atoms. The mean bond length is over all those pairs. The check against measurements used each kind of bond's median instead, and not this mean. The formation energy is from the elements' crystals and molecules, whose runs had their own cutoff and k-meshes, with no correction.", "check_against_measurements": {"summary": "Against measurements on amorphous metals, this method's mean error, and its root-mean-square error in a change, were: density 3% high and 9% (31 cases); Young's modulus 9% low and 17% (58 cases, and 2 with no value). Over amorphous materials of all sorts, they were 1% high and 2% for 50 bond lengths, and 1% high and 13% for 53 coordination numbers. No formation energy or thermal conductivity was compared. Magnetisations were compared almost only for alloys rich in Fe, Co and Ni. The spins start parallel, so a dilute alloy can keep a moment here and really be no ferromagnet, as Co₄₅Y₅₅ did, with 0.12 T. Moduli for which DFT relaxed the atoms under strain, as here, weren't compared with measurements. In those that were, a learned potential proposed how the atoms shift, which relaxes them less fully, and so gives stiffer values. So this record's method is probably further below measured moduli, on average, than that comparison shows.", "properties": {"density": {"bar": "missed, with an error in a change of 9%, against a bar of 5.5% and 80% for predicting no change", "least_change_taken_as_resolved": "10%"}, "Young's modulus": {"bar": "unchecked", "least_change_taken_as_resolved": "22%"}}}, "atoms_in_the_cell": {"Al": 14, "B": 11, "N": 19, "Ni": 54}, "density_g_per_cm3": 6.5, "youngs_modulus_gpa": 136.143, "mean_coordination": 9.857, "mean_bond_length_angstrom": 2.387, "formation_energy_ev_per_atom": -0.225, "bulk_modulus_gpa": 160.919, "shear_modulus_gpa": 50.09, "failures": [], "structure_from_the_learned_potential": {"cubic_cell_side_angstrom": 10.025, "positions_angstrom": {"Al": [[8.523, 0.297, 5.643], [6.477, 8.408, 3.494], [1.605, 2.253, 6.174], [5.0, 6.892, 0.637], [4.694, 8.753, 8.303], [4.554, 1.679, 7.159], [6.709, 4.125, 6.168], [4.134, 6.449, 7.366], [3.648, 4.454, 5.702], [3.969, 9.059, 5.341], [0.06, 6.485, 4.507], [9.877, 9.11, 1.65], [8.186, 5.555, 0.607], [6.259, 6.995, 5.948]], "B": [[1.795, 8.383, 4.693], [3.795, 7.383, 3.201], [0.867, 9.083, 7.901], [9.359, 3.406, 3.492], [7.608, 8.163, 8.32], [1.499, 4.504, 0.658], [5.864, 3.351, 8.734], [9.587, 4.798, 7.703], [8.849, 2.149, 8.824], [2.173, 2.353, 3.764], [5.984, 0.755, 4.835]], "N": [[5.283, 5.355, 6.226], [7.777, 8.802, 2.162], [3.266, 2.948, 6.721], [4.625, 8.509, 3.635], [6.063, 2.8, 7.41], [4.872, 4.892, 2.278], [3.501, 7.486, 1.752], [3.864, 0.39, 8.329], [7.716, 7.352, 7.121], [4.835, 8.025, 6.595], [6.061, 1.94, 3.979], [4.774, 0.695, 5.608], [4.804, 0.86, 1.488], [4.086, 7.131, 9.069], [6.492, 8.858, 8.917], [6.727, 6.65, 4.121], [2.626, 5.969, 6.428], [4.622, 3.843, 9.303], [6.969, 9.703, 4.749]], "Ni": [[2.502, 6.409, 4.517], [0.239, 6.873, 0.702], [1.569, 7.519, 6.525], [8.698, 7.207, 2.608], [9.786, 0.852, 7.516], [4.93, 5.725, 4.04], [7.423, 2.376, 0.109], [6.538, 5.965, 2.284], [9.294, 3.63, 5.855], [3.847, 9.413, 2.076], [6.025, 4.508, 0.504], [1.513, 0.698, 1.731], [0.031, 8.898, 4.109], [9.692, 3.571, 0.34], [0.439, 3.097, 8.115], [8.205, 0.274, 3.309], [1.248, 3.153, 2.2], [3.452, 1.945, 2.212], [7.704, 0.294, 8.59], [1.206, 9.801, 6.001], [8.017, 4.126, 8.628], [3.395, 0.573, 0.068], [0.223, 1.687, 4.254], [1.793, 8.045, 2.632], [2.246, 0.285, 3.917], [7.993, 0.18, 0.905], [4.974, 2.331, 0.345], [8.593, 5.844, 6.419], [2.573, 6.684, 0.199], [0.071, 1.008, 9.881], [7.786, 2.524, 4.378], [7.794, 3.687, 2.118], [9.277, 1.851, 1.996], [3.977, 2.137, 4.585], [2.926, 3.869, 8.441], [5.778, 9.952, 0.269], [3.551, 4.36, 0.831], [7.292, 7.871, 0.515], [0.981, 5.358, 9.007], [7.963, 5.15, 4.186], [2.02, 0.622, 8.193], [6.433, 1.523, 2.185], [8.892, 6.517, 8.653], [5.63, 3.531, 3.198], [9.334, 8.345, 6.769], [1.903, 5.672, 2.242], [1.044, 5.096, 6.487], [9.754, 5.044, 2.407], [3.309, 4.129, 3.319], [7.802, 2.143, 7.127], [1.929, 2.512, 0.057], [1.095, 4.085, 4.334], [9.419, 8.756, 9.228], [1.616, 8.91, 9.937]]}}, "structure_relaxed_by_dft": {"cubic_cell_side_angstrom": 10.015, "positions_angstrom": {"Al": [[8.554, 0.185, 5.644], [6.541, 8.377, 3.442], [1.576, 2.252, 6.122], [5.043, 7.137, 0.693], [4.703, 8.77, 8.282], [4.601, 1.656, 7.115], [6.686, 4.149, 6.098], [4.187, 6.45, 7.388], [3.638, 4.497, 5.702], [3.998, 9.066, 5.31], [0.129, 6.564, 4.488], [9.794, 9.052, 1.528], [7.958, 5.423, 0.539], [6.285, 7.088, 5.9]], "B": [[1.764, 8.417, 4.69], [3.827, 7.318, 3.252], [0.876, 9.084, 7.856], [9.37, 3.476, 3.483], [7.583, 8.04, 8.34], [1.187, 4.94, 0.827], [5.805, 3.379, 8.751], [9.731, 4.796, 7.786], [8.763, 2.162, 8.794], [2.079, 2.368, 3.677], [6.036, 0.67, 4.826]], "N": [[5.303, 5.415, 6.199], [7.903, 8.878, 2.224], [3.313, 2.886, 6.547], [4.685, 8.427, 3.656], [6.029, 2.891, 7.395], [4.998, 4.757, 2.536], [3.438, 7.336, 1.833], [3.884, 0.421, 8.308], [7.713, 7.343, 7.078], [4.819, 8.041, 6.592], [6.414, 1.727, 3.889], [4.802, 0.729, 5.524], [4.711, 0.829, 1.371], [4.145, 7.124, 9.096], [6.503, 8.823, 8.893], [6.877, 6.653, 4.105], [2.636, 5.969, 6.52], [4.549, 3.897, 9.263], [6.984, 9.575, 4.816]], "Ni": [[2.558, 6.48, 4.599], [0.204, 6.802, 0.671], [1.685, 7.602, 6.566], [8.71, 7.179, 2.659], [9.706, 0.815, 7.535], [4.983, 5.666, 4.155], [7.293, 2.555, 0.053], [6.507, 5.957, 2.322], [9.382, 3.557, 5.994], [3.881, 9.372, 2.131], [5.671, 4.357, 0.837], [1.435, 0.67, 1.783], [10.01, 8.97, 4.025], [9.651, 3.675, 0.249], [0.508, 2.997, 8.146], [8.095, 0.452, 3.349], [1.335, 3.248, 2.066], [3.424, 1.895, 2.217], [7.597, 0.366, 8.701], [1.148, 9.831, 5.964], [8.062, 4.067, 8.36], [3.303, 0.361, 0.073], [0.201, 1.7, 4.235], [1.758, 8.157, 2.635], [2.26, 0.283, 3.904], [7.924, 0.334, 0.979], [4.735, 2.24, 0.153], [8.64, 5.811, 6.488], [2.57, 6.725, 0.173], [0.008, 1.033, 9.868], [7.871, 2.634, 4.489], [7.782, 3.694, 2.169], [9.342, 1.954, 1.973], [3.77, 2.143, 4.643], [2.943, 3.612, 8.294], [5.723, 9.668, 0.408], [3.158, 4.328, 0.576], [7.477, 7.834, 0.529], [1.278, 5.221, 8.917], [8.091, 5.137, 4.215], [2.008, 0.659, 8.137], [6.215, 1.664, 2.049], [8.986, 6.451, 8.739], [5.76, 3.445, 3.563], [9.401, 8.207, 6.727], [2.044, 5.84, 2.334], [1.027, 5.185, 6.417], [9.784, 5.066, 2.343], [3.386, 4.105, 3.258], [7.683, 2.03, 7.061], [1.94, 2.347, 0.031], [1.094, 4.114, 4.27], [9.323, 8.813, 9.115], [1.523, 8.848, 9.792]]}}, "run_times": ["melt and quench on the learned potential PET-MAD-S 1.6, 6 runs (98 to 102 atoms): 4,867 to 5,842 s each on 4 vCPUs (AMD EPYC).", "tight r²SCAN relaxation in our DFT code, 6 runs (98 to 102 atoms): 31 to 80 s each on 16 vCPUs (AMD EPYC, Intel Xeon).", "r²SCAN relaxations in our DFT code at a strain of each sign, 30 runs (98 to 102 atoms): 37 to 88 s each on 16 vCPUs (AMD EPYC, Intel Xeon)."]}